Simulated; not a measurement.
{"formula": "AgCu2TeO6", "space_group": "C2/c", "property": "pair of antisites", "of": {"defect": "Ag and Cu on each other's sites", "charge": 0}, "method": {"name": "r²SCAN supercell, relaxed in a fixed cell", "program": "dft", "known_error": "It wasn't checked against measurement; in our tests larger cells changed it by up to 0.52 eV, and may change it by more where the two atoms aren't neighbours or leave their sites."}, "notes": ["Two nearby atoms of unlike elements, from among Ag, Cu and Te, were exchanged in an antiferromagnetic supercell of 80 atoms that repeats every 10.4 Å, and all atoms were relaxed in the fixed cell.", "Only the neutral defect was calculated, though in a crystal with a gap a charged one may cost less.", "The values leave out spin–orbit coupling.", "The remaining notes are on the crystal's structure and ground state.", "r²SCAN binds monovalent Cu in oxides too weakly against divalent Cu and the metal, by about 0.1 eV for each Cu atom in our test against measurement. So it makes Cu₂O unstable against CuO and Cu, though the real one is stable.", "r²SCAN can choose the wrong magnetic order, or give one to a crystal that really has none."], "caution": "Some of these results are doubtful; see the notes after them.", "values": {"energy_to_exchange_two_nearby_atoms_eV": 0.34}, "structure": {"cell": {"a": 10.416, "b": 8.236, "c": 6.772, "beta": 110.6}, "sites": [["Ag", "4e", 0, 0.1222, 0.25], ["Cu", "8f", 0.1872, 0.45, 0.1132], ["Te", "4e", 0, 0.7339, 0.25], ["O", "8f", 0.0323, 0.3081, 0.0446], ["O", "8f", 0.1201, 0.0882, 0.7378], ["O", "8f", 0.1596, 0.4129, 0.823]], "relaxed_in": "r²SCAN", "starting_structure": "a calculated one from the Alexandria database"}, "ground_state": {"method": "r²SCAN", "program": "dft", "energy_above_hull_meV_per_atom": 94, "magnetic_order": "antiferromagnetic"}, "notes_on_the_results": {"notes": ["Those differ slightly, which adds to the error of any difference between the runs, and can by itself fail a check.", "The cheapest pair is Ag–Cu (3.64 Å), whose exchange takes 0.34 eV.", "The mean distance to the atoms that were nearest to each site goes from 2.16 to 1.98 Å with Cu on Ag's site (4 O) and from 1.92 to 2.19 Å with Ag on Cu's site (4 O, which end at 2.05 to 2.41 Å). The distances that shorten by 0.4 Å or more, to under 3.6 Å, are 1 Ag–O from 2.94 to 2.39 Å and 1 Ag–O from 3.11 to 2.64 Å.", "The exchanged atoms' moments: Cu −0.6 μB, against +0.6 on its own site; Ag +0.3 μB, against −0.3 on its own site. Each is counted in a sphere whose size follows the atom's shortest bond, so part of a change can come from that. The crystal's gap in r²SCAN is 0.45 eV, and the swap leaves no level deep in it, and no free electrons or holes.", "A learned potential (PET-OMat) finds the crystal itself ready to distort, which may be its own error, so DFT started from the undistorted crystal. Other minima weren't looked for, and one may be lower. Also relaxed: Ag–Cu (3.37 Å), 0.05 eV higher; Cu–Te (2.96 Å), 1.16 eV higher; Cu–Te (3.38 Å), 1.64 eV higher; Ag–Te (3.59 Å), 1.90 eV higher; Ag–Te (3.20 Å), 2.99 eV higher.", "The remaining notes are on the crystal's structure and ground state.", "Without a U, the gap in r²SCAN of a compound with moments on an open d shell can be several times too narrow."]}, "run_times": {"this_property": ["The learned potential PET-OMat, relaxations of a supercell with an antisite pair (80 atoms, 6 defect positions): 2.1 min on 16 vCPUs (AMD EPYC).", "r²SCAN relaxation in a fixed cell, 9 runs (80 atoms, 12 k-points, spin-polarised): from 2.6 min to 7.8 min (both of those: 10 steps) on 16 vCPUs, summing to 49 min.", "r²SCAN single point, 22 runs (spin-polarised): from 14 s (40 atoms, 24 k-points) to 4.9 min (80 atoms, 40 k-points) on 16 vCPUs, summing to 34 min.", "r²SCAN single point (80 atoms, 12 k-points, spin-polarised): 9.0 min on 16 vCPUs (Intel Xeon).", "Together these used 25 vCPU-hours.", "Its runs, timed or not, include those on the perfect crystal."]}}